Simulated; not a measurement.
{"formula": "TiNbGaAl", "space_group": "Pmmm", "property": "electric field gradients and quadrupole couplings", "method": {"name": "r²SCAN", "program": "dft", "known_error": "In our tests on 74 crystals, 83 quadrupole couplings of various elements lay typically 10% from the measured ones, and within 25% four times in five, though small ones can be far off."}, "notes": ["The gradients are for atoms at rest. Vzz is the tensor's principal value of largest size. A coupling is the size of eQVzz/h, for the isotope's tabulated quadrupole moment Q (Stone, IAEA, INDC(NDS)-0833, 2021)."], "caution": "Some of these results are doubtful; see the notes after them.", "structure": {"cell": {"a": 3.9, "b": 4.014, "c": 4.089}, "sites": [["Ti", "1a", 0, 0, 0], ["Nb", "1f", 0.5, 0.5, 0], ["Ga", "1d", 0.5, 0, 0.5], ["Al", "1g", 0, 0.5, 0.5]], "relaxed_in": "r²SCAN", "starting_structure": "a calculated one from the Alexandria database"}, "values": {"sites": {"Ti": {"Vzz_1e21_V_per_m2": 3.52, "asymmetry": 0.5, "isotope": "49Ti", "quadrupole_coupling_size_MHz": 21.0, "highest_NQR_line_MHz": 4.38}, "Nb": {"Vzz_1e21_V_per_m2": 4.36, "asymmetry": 0.89, "isotope": "93Nb", "quadrupole_coupling_size_MHz": 33.7, "highest_NQR_line_MHz": 5.24}, "Ga": {"Vzz_1e21_V_per_m2": -7.23, "asymmetry": 0.12, "isotope": "69Ga", "quadrupole_coupling_size_MHz": 29.9, "highest_NQR_line_MHz": 15.0}, "Al": {"Vzz_1e21_V_per_m2": -3.21, "asymmetry": 0.16, "Vzz_axis": "along c", "isotope": "27Al", "quadrupole_coupling_size_MHz": 11.4, "highest_NQR_line_MHz": 3.4}}}, "ground_state": {"method": "r²SCAN", "program": "dft", "energy_above_hull_meV_per_atom": 44, "magnetic_order": "none"}, "notes_on_the_results": {"notes": ["By Löwdin's projections, Al's p orbital along the axis of Vzz holds 0.92 electrons, and the two across it 0.69 each on average. These counts move charge from anions to cations, so they compare only between sites with like neighbours, and to about 0.03 electron. In our tests such counts followed large changes of a gradient, but not always those of about 10%.", "At Ti, Nb and Ga, a coarser mesh of k-points may change the gradient by up to a quarter, or by 0.04 × 10²¹ V/m² where it is small.", "Where the asymmetry is near 1, Vzz's sign and axis say little."]}, "run_times": {"this_property": ["r²SCAN single point with electric field gradients, 2 runs (4 atoms): 9 s (5,880 k-points) and 20 s (15,200 k-points) on 16 vCPUs (AMD EPYC).", "r²SCAN single point (4 atoms, 3,168 k-points): 20 s on 4 vCPUs (AMD EPYC).", "Together these used 9.1 vCPU-minutes."]}}